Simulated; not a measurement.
{"formula": "Sr2(CN2)Cl2", "space_group": "C2/m", "property": "point defect", "of": {"defect": "La on Sr's site"}, "method": {"name": "HSE06 supercell at one k-point, with the atoms held where r²SCAN left them after a search in PBEsol, and corrected for its size", "program": "VASP 6.6.1, with our DFT code for the band gap and the permittivities, and pydefect 0.10.1 for the correction"}, "notes": ["Charges from +1 to −3 were calculated, in a supercell of 56 atoms whose images lie 11.2 Å apart. There, at one mean-value k-point, away from Γ, VASP relaxed 24 defect structures with PBEsol, and then, with r²SCAN, the best at each charge that the defect held. A relaxation stops, often at its first step in the second functional, once it is predicted to gain under 4 meV more in the first or 8 meV in the second, and that gain is counted. One that runs out of steps may have up to 50 meV left. The size correction (after Kumagai and Oba) uses a static permittivity of 6.3 to 7.9 by axis.", "VASP then ran HSE06 on four of the defect's structures and on the perfect cell, with the atoms held. Those are the states that were stable in r²SCAN or might become so, with any other spin that lay lowest in PBEsol but that neither of the two could hold, and the hybrid hasn't tested any other charge. The valence-band top is the perfect cell's highest level, moved by r²SCAN's step from its k-point to the true top, and the gap of 5.5 eV is HSE06's by our DFT code.", "Where La has a partly filled d or f shell, its levels are less sure, since its structures and spins come from semilocal functionals, and a hybrid too can misplace such a shell.", "This La has its usual valence at a charge of +1, so at −1 the last electrons may be trapped on the host's atoms beside it. Only the nearest neighbours are listed, so longer bonds may be left out.", "The remaining notes are on the crystal's structure and ground state.", "The gap in r²SCAN is typically 20 to 30% too narrow, by our tests."], "caution": "Some of these results are doubtful; see the notes after them.", "values": {"host_band_gap_eV": 5.46, "stable_charges": [1, -1], "transition_levels": [{"charges": "+1/-1", "above_valence_band_eV": 4.46, "below_conduction_band_eV": 1.0}]}, "structure": {"cell": {"a": 9.655, "b": 4.267, "c": 7.275, "beta": 97.98}, "sites": [["Sr", "4i", 0.3179, 0, 0.2284], ["C", "2a", 0, 0, 0], ["N", "4i", 0.1151, 0, 0.946], ["Cl", "4i", 0.37, 0, 0.6488]], "relaxed_in": "r²SCAN", "starting_structure": "a measured one from the Crystallography Open Database"}, "ground_state": {"method": "r²SCAN", "program": "our DFT code", "energy_above_hull_meV_per_atom": 0, "magnetic_order": "none"}, "notes_on_the_results": {"notes": ["As the Fermi level rises through the gap, the defect's charge goes from +1 to −1. (+1/−1) lies 4.46 eV above the valence-band top and 1.00 eV below the conduction-band bottom. It takes more than one electron at once (negative U), and there the charge 0 lies 0.20 eV higher.", "Counting from the valence-band top, the study from r²SCAN's energies, in the same gap, has (+1/−1) at 4.42 eV.", "At a charge of +1, it has 3 N at 2.48 to 2.51 Å and 4 Cl at 2.98 Å, where Sr had 3 N at 2.62 Å and 4 Cl at 3.02 Å. At a charge of −1, it has 3 N at 2.32 to 2.62 Å, 1 C at 2.55 Å and 3 Cl at 3.00 to 3.19 Å, where Sr had 3 N at 2.62 Å and 4 Cl at 3.02 Å (of which 1 Cl is now 3.32 Å away), and lies 0.4 Å off the site.", "HSE06 often makes so wide a gap too narrow, by a few tenths of an eV or, in the widest, by over 2 eV, so levels may lie further from one edge or both than is given, and one just inside the true gap may be missed."], "on_the_method": {"known_error": "Twenty donors' levels were 0.13 eV from measured ones on average, but the eight deeper than 0.1 eV were 0.3 off and the worst 1.2."}}, "run_times": {"this_property": ["Our DFT code, r²SCAN single point (7 atoms, 72 k-points): 5 s on 4 vCPUs (AMD EPYC).", "Our DFT code, HSE06 single point with band energies (7 atoms, 36 k-points, bands at 3 k-points): 30 s on 16 vCPUs (Intel Xeon).", "Our DFT code, r²SCAN single point with band energies (7 atoms, 162 k-points, bands at 4 k-points): 5 s on 4 vCPUs (AMD EPYC).", "Our DFT code, r²SCAN DFPT Γ-point phonons, permittivity and Born charges with their ground state (7 atoms, 72 k-points, further k-points of its own for the field's response): 8 s on 16 vCPUs (AMD EPYC).", "pydefect, finite-size charge corrections, 28 runs: 1 to 4 s each on 4 vCPUs, summing to 67 s.", "Its runs, timed or not, include those on the perfect crystal, and the semilocal search for the defect's structures."]}}